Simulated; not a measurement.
{"formula": "Sc2FeRu4RhB2", "space_group": "P4/mbm", "property": "Bader charges", "method": {"name": "r²SCAN, with Bader's analysis of the density", "program": "our DFT code", "known_error": "In our tests on over 100 crystals, our DFT code's and VASP's mean charges of an element differed by 0.01 e in the median, and by about 0.3 e at most, in perchlorates, where our DFT code's match a calculation with all the electrons."}, "notes": ["A Bader charge is not an oxidation state: in a salt it's usually smaller, and in an alloy it also counts how the atoms share the space.", "Our own script averages the atoms' charges, and gives any maximum of the density on a bond between two like atoms of a non-metal or metalloid to those atoms.", "Electrons between the atoms, as in an electride, count as an atom's unless the density has a maximum there.", "The remaining notes are on the crystal's structure and ground state.", "r²SCAN puts the magnetic metals Cr, Fe and Co too low in energy beside many of their compounds, so one that has been made can seem unstable, most of all where that element is among its competing phases.", "r²SCAN can give a metal moments that are too large, or that the real one lacks, and can choose the wrong order."], "structure": {"cell": {"a": 9.27, "c": 3.012}, "sites": [["Sc", "4g", 0.1762, 0.6762, 0], ["Fe", "2a", 0, 0, 0], ["Ru", "8j", 0.0702, 0.2142, 0.5], ["Rh", "2c", 0, 0.5, 0.5], ["B", "4g", 0.3724, 0.8724, 0]], "relaxed_in": "r²SCAN", "starting_structure": "a calculated one from the Materials Project"}, "values": {"mean_charges_e": {"Sc": 1.6, "Fe": 0.37, "Ru": -0.6, "Rh": -0.59, "B": -0.28}, "mean_basin_volumes_Å3": {"Sc": 9.6, "Fe": 11.1, "Ru": 17.1, "Rh": 15.5, "B": 7.6}}, "ground_state": {"method": "r²SCAN", "program": "our DFT code", "energy_above_hull_meV_per_atom": 23, "magnetic_order": "antiferromagnetic"}, "run_times": {"this_property": ["Our DFT code, r²SCAN single point with Bader charges (20 atoms, 352 k-points, spin-polarised): 77 s on 16 vCPUs (Intel Xeon)."]}}